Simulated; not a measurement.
{"formula": "Zr2MoPt", "space_group": "P4/mmm", "property": "optical response and colour of a metal", "method": {"name": "r²SCAN", "program": "dft", "known_error": "In our tests on 21 metals, its reflectance near 633 nm missed the measured one by 4 percentage points in the median, but by 19 to 28 in copper, TiN and AuAl₂, and in an earlier test by 38 in VN."}, "notes": ["The spectrum is that of independent particles, without local fields or spin–orbit coupling. The free electrons' damping isn't calculated, but taken as 0.1 eV. The transitions between bands are smeared by 0.1 eV, and their lifetimes, which would smooth peaks and dips, are left out.", "A reflectance is a flat surface's at normal incidence, and the colour is that of its mirror reflection in daylight. They and ε are means over polarisations. The film is free-standing and has that mean ε, and the sunlight is AM1.5G. The sphere is far smaller than the wavelength, and a value for a range is a mean over photon energy. The dip is the lowest clear local minimum from 390 to 750 nm, and its place is only rough.", "The lowest plasmon is taken as the first energy at which ε₁ rises through zero with an ε₂ under 2, or under 5 if that zero is sharp. The strongest peak of energy loss can lie far higher. Over 8 eV ε₁ often grazes zero, so the plasmon can be many eV wide, and another zero could have counted. Its energy hasn't been tested against measurement."], "structure": {"cell": {"a": 3.365, "c": 6.525}, "sites": [["Zr", "2g", 0, 0, 0.2443], ["Mo", "1c", 0.5, 0.5, 0], ["Pt", "1d", 0.5, 0.5, 0.5]], "relaxed_in": "r²SCAN", "starting_structure": "a calculated one from the Alexandria database"}, "values": {"unscreened_plasma_energy_of_free_electrons_eV": 4.6, "least_unscreened_plasma_energy_over_polarisations_eV": 4.35, "polarisation_of_plasmon_and_onset": "none, as they are those of the mean ε", "lowest_plasmon_eV": 11.77, "interband_onset_eV": null, "reflectance_percent": {"450 nm": 61, "550 nm": 58, "633 nm": 56, "650 nm": 56}, "permittivity_at_633_nm": {"ε1": 3.6, "ε2": 26}, "dip_in_reflectance": {"wavelength_nm": 630, "reflectance_percent": 56}, "interband_ε2": {"0.5 eV": 57, "0.75 eV": 56, "1 eV": 43, "1.25 eV": 36, "1.5 eV": 30, "2 eV": 26, "3 eV": 17, "5 eV": 12}, "colour_CIELAB": {"L*": 80, "a*": -1, "b*": -2, "C*": 2}, "sunlight_absorbed_by_an_opaque_piece_percent": 39, "daylight_through_a_10_nm_film_percent": 16, "width_of_hyperbolic_range_eV": 0.0, "absorption_of_a_small_sphere_in_water_um2_per_um3": {"400 to 700 nm": 11, "700 to 1350 nm": 4.2}, "mean_interband_ε2_from_800_to_2500_nm": 45}, "ground_state": {"method": "r²SCAN", "program": "dft", "energy_above_hull_meV_per_atom": 38, "magnetic_order": "none"}, "notes_on_the_results": {"notes": ["The free electrons' plasma energy is 4.60 eV (4.7 across c and 4.3 along c). The mean ε₁ first rises through zero at 1.43 eV, but with an ε₂ of 32 that is too damped to count as a plasmon. The lowest zero that is sharp, or has little loss, is the plasmon at 11.77 eV.", "The mean ε₂ of the transitions between bands is already over 1 at 0.3 eV, the lowest energy that is looked at, so no onset is given. A clear window, in which it stays under 1 just above the plasmon, is looked for only where the plasmon lies under 5 eV.", "At 633 nm, depending on the polarisation, it reflects 59% across c and 50% along c, a contrast of 9 points.", "The absorption of a small sphere of it in water has no strong, clear peak between 0.5 and 5 eV, but rises to 45 μm² per μm³ by 5 eV. The sphere's plasmon needs ε₁ near −3.5 and a small ε₂.", "From 3.08 eV to 3.71 eV, ε₁ is negative for one polarisation and positive for another, and that is the widest of several such stretches. But to count as hyperbolic it has to be larger in size than ε₂ in both, and no such range is 0.05 eV wide. Within that stretch it comes nearest at 3.32 eV, where ε is −2.8 + 16i across c and 2.2 + 18i along c."]}, "run_times": {"this_property": ["r²SCAN single point with independent-particle optics (4 atoms, 810 k-points, 405-point k-mesh for the optics, 73 bands, k·p interpolation between the k-points): 41 s on 4 vCPUs (AMD EPYC)."]}}